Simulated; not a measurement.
{"formula": "VO3", "space_group": "C2/m", "property": "surface energy and band edges", "of": {"face": "(0 0 1)", "terminations": ["2 O, with 2 V at 1.55 Å beneath it as cut", "O, with O at 0.53 Å beneath it as cut"]}, "method": {"name": "r²SCAN+rVV10 on a slab, with HSE06 for the band edges that are marked so", "program": "dft", "known_error": "Magnets with a gap are untested, and on ten faces of other crystals ionisation energies were on average 0.8 eV too low in r²SCAN and 0.4 eV off in HSE06, and up to 1.7 and 1.1 too low."}, "notes": ["The slab was started in the crystal's magnetic order, and no other was tried at the face.", "Layers, chains or molecules can stay where the learned potential left them, with forces under the limit, so the outer atoms' moves are unsure.", "The moments are sizes, for each element's outermost atoms, however deep those lie. Each is within a sphere whose radius is about 0.4 of its atom's shortest bond, so a change in that bond at the face changes the value by that alone.", "The cut breaks no bond between nearest neighbours.", "The slab's two sides differ, so its energy and stress are their means, and any pair of numbers is in the order of the terminations.", "The slab's atoms weren't shaken in DFT, so any distortion that orders the orbitals at the face may have been missed. In our tests with a U on six faces whose ions have a choice of orbitals, shaking lowered two surface energies, by 12 and 23%.", "The slab is bare and stoichiometric. A learned potential (PET-OMat) chose its cut and starting positions, from which r²SCAN+rVV10 relaxed it, with its middle held. A reconstruction may have been missed.", "The remaining notes are on the crystal's structure and ground state.", "Where the moments lie on non-metals, the gap in r²SCAN+rVV10 can be far narrower than a hybrid functional's.", "r²SCAN+rVV10 can choose the wrong magnetic order, or give one to a crystal that really has none."], "caution": "The crystal's structure or ground state is in some doubt; see the notes after the results.", "values": {"mean_surface_energy_J_per_m2": 0.072, "cleavage_energy_meV_per_A2": 9.0, "ionisation_energy_eV": [7.62, 7.51], "electron_affinity_eV": [7.16, 7.05], "ionisation_energy_hse06_eV": [8.69, 8.62], "electron_affinity_hse06_eV": [6.64, 6.58], "mean_tensile_surface_stress_averaged_over_directions_N_per_m": 0.1, "outer_atoms_move_out_from_slab_middle_A": [{"O": 0.01}, {"O": 0.12}], "moment_within_spheres_of_topmost_atoms_μB": [{"O": 0.0}, {"O": 0.57}], "their_moment_within_spheres_in_the_crystal_μB": [{"O": 0.0}, {"O": 0.57}]}, "structure": {"cell": {"a": 11.617, "b": 3.59, "c": 10.472, "beta": 94.16}, "sites": [["V", "4i", 0.0751, 0, 0.1486], ["V", "4i", 0.2161, 0, 0.8491], ["O", "4i", 0.0728, 0, 0.2972], ["O", "4i", 0.0744, 0, 0.9096], ["O", "4i", 0.1948, 0, 0.7008], ["O", "4i", 0.2468, 0, 0.1103], ["O", "4i", 0.3879, 0, 0.8819], ["O", "4i", 0.4518, 0, 0.4746]], "relaxed_in": "r²SCAN+rVV10", "starting_structure": "a calculated one from the Alexandria database", "slab": {"atoms": 64, "thickness_A": 20.9, "surface_cell": {"a": 6.08, "b": 7.18, "gamma": 107.2}}}, "ground_state": {"method": "r²SCAN+rVV10", "program": "dft", "energy_above_hull_meV_per_atom": 48, "magnetic_order": "antiferromagnetic"}, "notes_on_the_results": {"notes": ["Another cut of this face gives 0.081 J/m².", "The remaining notes are on the crystal's structure and ground state.", "Learned potentials relaxed some other structures of this formula and put them higher, and DFT didn't calculate them, so one may still be lower."]}, "run_times": {"this_property": ["The learned potential PET-OMat, first guess at the structure, which DFT may not use (32 atoms): 12 s on 4 vCPUs (AMD EPYC).", "The learned potential PET-OMat, screening and relaxations of candidate slabs, 4 runs: from 3.5 min (at most 96 atoms, 1 face) to 18 min (at most 200 atoms, 6 faces) on 16 vCPUs, summing to 39 min.", "r²SCAN+rVV10 single point, 17 runs (spin-polarised): from 24 s (32 atoms, 9 k-points, cell with vacuum) to 15 min (96 atoms, 40 k-points, cell with vacuum) on 16 vCPUs (AMD EPYC), summing to 39 min.", "r²SCAN+rVV10 relaxation in a fixed cell, 7 runs (spin-polarised, cell with vacuum): from 53 s (32 atoms, 16 k-points, 6 steps) to 6.3 min (96 atoms, 8 k-points, 13 steps) on 16 vCPUs (AMD EPYC), summing to 19 min.", "r²SCAN+rVV10 single point with band energies, 5 runs (spin-polarised): from 14 s (32 atoms, 18 k-points, bands at 1 k-point) to 3.7 min (96 atoms, 12 k-points, bands at 17 k-points, cell with vacuum) on 16 vCPUs (AMD EPYC), summing to 10 min.", "HSE06 single point with band energies (32 atoms, 18 k-points, bands at 3 k-points, spin-polarised): 85 s on 16 vCPUs (AMD EPYC).", "HSE06 single point, 3 runs (spin-polarised, cell with vacuum): from 81 s (32 atoms, 9 k-points) to 6.0 min (64 atoms, 6 k-points) on 16 vCPUs (AMD EPYC), summing to 8.8 min.", "Together these used 31 vCPU-hours.", "These runs were for 4 cuts of its faces together."]}}